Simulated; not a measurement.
{"formula": "Gd2O2IBr", "space_group": "P4mm", "property": "Bader charges", "method": {"name": "r²SCAN+rVV10, with Bader's analysis of the density", "program": "our DFT code", "known_error": "In our tests on over 100 crystals, our DFT code's and VASP's mean charges of an element differed by 0.01 e in the median, and by about 0.3 e at most, in perchlorates, where our DFT code's match a calculation with all the electrons."}, "notes": ["A Bader charge is not an oxidation state: in a salt it's usually smaller, and in an alloy it also counts how the atoms share the space.", "Our own script averages the atoms' charges, and gives any maximum of the density on a bond between two like atoms of a non-metal or metalloid to those atoms.", "The values leave out spin–orbit coupling.", "The remaining notes are on the crystal's structure and ground state.", "The gap in r²SCAN+rVV10 is typically 20 to 30% too narrow, by our tests.", "With spin–orbit coupling a gap in r²SCAN+rVV10 is usually too narrow, so it needn't be nearer the real one than the gap without.", "r²SCAN+rVV10 can choose the wrong magnetic order, or give one to a crystal that really has none."], "caution": "The crystal's structure or ground state is in some doubt; see the notes after the results.", "structure": {"cell": {"a": 3.922, "c": 8.688}, "sites": [["Gd", "1a", 0, 0, 0], ["Gd", "1b", 0.5, 0.5, 0.2627], ["O", "2c", 0.5, 0, 0.1321], ["I", "1a", 0, 0, 0.4798], ["Br", "1b", 0.5, 0.5, 0.817]], "relaxed_in": "r²SCAN+rVV10", "starting_structure": "a calculated one, made by putting other elements into a structure from the Materials Project or the Crystallography Open Database and relaxing it with the learned potential PET-OMat"}, "values": {"mean_charges_e": {"Gd": 2.09, "O": -1.36, "I": -0.7, "Br": -0.76}, "mean_basin_volumes_Å3": {"Gd": 15.8, "O": 12.4, "I": 42.5, "Br": 35.0}}, "ground_state": {"method": "r²SCAN+rVV10", "program": "our DFT code", "energy_above_hull_meV_per_atom": 5, "magnetic_order": "ferrimagnetic", "kind_of_order_is_decided_in_this_method": false}, "notes_on_the_results": {"notes": ["The remaining notes are on the crystal's structure and ground state.", "The magnetic order is undecided, since the lowest states are too close to rank with confidence. Its opposed Gd moments are equal, as in an antiferromagnet, and it counts as ferrimagnetic only because no symmetry relates their sites."]}, "run_times": {"this_property": ["Our DFT code, r²SCAN+rVV10 single point with Bader charges (6 atoms, 392 k-points, spin-polarised): 86 s on 4 vCPUs (Intel Xeon)."]}}